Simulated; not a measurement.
{"formula": "Co2NiIrAl4", "space_group": "R-3m", "property": "vacancy", "of": {"defect": "Co vacancy", "charge": 0}, "method": {"name": "r²SCAN supercell, relaxed in a fixed cell", "program": "dft", "known_error": "In 25 pure metals the vacancy's energy was 0.3 eV from the measured one on average and up to 1.1 eV off; no alloy or metallic compound was checked, and of magnetic compounds only two oxides, whose O vacancies were 0.3 and 0.9 eV too high."}, "notes": ["It is in an antiferromagnetic supercell of 96 atoms that repeats every 10.9 Å.", "In the compound the chemical potential of Co is at most its element's, and wherever it is lower, the vacancy costs less by as much.", "The values leave out spin–orbit coupling.", "The remaining notes are on the crystal's structure and ground state.", "r²SCAN puts the magnetic metals Cr, Fe and Co too low in energy beside many of their compounds, so one that has been made can seem unstable, most of all where that element is among its competing phases.", "r²SCAN can give a metal moments that are too large, or that the real one lacks, and can choose the wrong order."], "caution": "The crystal's structure or ground state is in some doubt; see the notes after the results.", "structure": {"cell": {"a": 4.107, "c": 20.11}, "sites": [["Co", "6c", 0, 0, 0.2512], ["Ni", "3a", 0, 0, 0], ["Ir", "3b", 0, 0, 0.5], ["Al", "6c", 0, 0, 0.1233], ["Al", "6c", 0, 0, 0.3735]], "relaxed_in": "r²SCAN", "starting_structure": "a calculated one from the Alexandria database"}, "values": {"formation_energy_with_its_atom_put_in_its_element_eV": 0.8, "the_same_with_no_atom_moved_eV": 0.96, "element_as": "ferromagnetic fcc Co (space group Fm-3m, lower in r²SCAN than its usual form)", "change_of_net_moment_muB": 1.9}, "ground_state": {"method": "r²SCAN", "program": "dft", "energy_above_hull_meV_per_atom": 6, "magnetic_order": "antiferromagnetic"}, "notes_on_the_results": {"notes": ["Relaxing moves the nearest atoms: 8 Al by 0.06 Å inwards on average; 3 Ni by 0.05 Å outwards on average; 3 Ir by 0.03 Å outwards on average.", "A learned potential (PET-OMat) gave DFT its first guess, and found no other low minimum by pushing the atoms around this vacancy.", "The remaining notes are on the crystal's structure and ground state.", "In its magnetic order, a distortion strains the crystal by up to 0.4% and shifts atoms by up to 0.01 Å, which is averaged out in the structure that is given."]}, "run_times": {"this_property": ["The learned potential PET-OMat, relaxations of a supercell with a vacancy (95 atoms, 1 defect position): 35 s on 16 vCPUs (AMD EPYC).", "r²SCAN relaxation in a fixed cell, 2 runs (18 k-points, spin-polarised): 35 min (95 atoms, 3 steps) and 46 min (96 atoms, 4 steps) on 16 vCPUs.", "r²SCAN single point, 3 runs (spin-polarised): from 23 s (16 atoms, 108 k-points) to 18 min (95 atoms, 18 k-points) on 16 vCPUs, summing to 22 min.", "r²SCAN single point (95 atoms, 144 k-points, spin-polarised): 45 min on 32 vCPUs (AMD EPYC).", "Together these used 51 vCPU-hours.", "Its runs, timed or not, include those on the perfect crystal, but not any shared ones behind its element's energy."]}}